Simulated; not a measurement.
{"formula": "Ta2V4Ga3C3", "space_group": "C2/c", "property": "electric field gradients and quadrupole couplings", "method": {"name": "r²SCAN", "program": "dft", "known_error": "In our tests on 74 crystals, 83 quadrupole couplings of various elements lay typically 10% from the measured ones, and within 25% four times in five, though small ones can be far off."}, "notes": ["The gradients are for atoms at rest. Vzz is the tensor's principal value of largest size. A coupling is the size of eQVzz/h, for the isotope's tabulated quadrupole moment Q (Stone, IAEA, INDC(NDS)-0833, 2021). A site's number counts its element's sites in the structure's order.", "Spin–orbit coupling is left out, which can move the gradients at and beside Ta. In our tests it moved some heavy elements' by next to nothing, and Bi's in Bi₂Se₃ by over half."], "values": {"sites": {"Ta": {"Vzz_1e21_V_per_m2": 6.9, "asymmetry": 0.13, "isotope": "181Ta", "quadrupole_coupling_size_MHz": 529, "highest_NQR_line_MHz": 113}, "V1": {"Vzz_1e21_V_per_m2": 1.11, "asymmetry": 0.46, "isotope": "51V", "quadrupole_coupling_size_MHz": 1.39, "highest_NQR_line_MHz": 0.292}, "V2": {"Vzz_1e21_V_per_m2": 1.1, "asymmetry": 0.52, "isotope": "51V", "quadrupole_coupling_size_MHz": 1.39, "highest_NQR_line_MHz": 0.289}, "Ga1": {"Vzz_1e21_V_per_m2": -12.4, "asymmetry": 0.22, "Vzz_axis": "at 37° to its shortest bond (to V)", "isotope": "69Ga", "quadrupole_coupling_size_MHz": 51.1, "highest_NQR_line_MHz": 25.8}, "Ga2": {"Vzz_1e21_V_per_m2": -12.3, "asymmetry": 0.22, "Vzz_axis": "at 37° to its shortest bond (to V)", "isotope": "69Ga", "quadrupole_coupling_size_MHz": 50.8, "highest_NQR_line_MHz": 25.6}, "C1": {"Vzz_1e21_V_per_m2": 0.18, "asymmetry": 0.09}, "C2": {"Vzz_1e21_V_per_m2": 0.18, "asymmetry": 0.05}}}, "structure": {"cell": {"a": 8.972, "b": 5.183, "c": 13.261, "beta": 103.11}, "sites": [["Ta", "8f", 0.0502, 0.0829, 0.9022], ["V", "8f", 0.1112, 0.416, 0.0831], ["V", "8f", 0.2225, 0.4172, 0.4169], ["Ga", "4e", 0, 0.5338, 0.25], ["Ga", "8f", 0.1914, 0.1078, 0.2503], ["C", "4c", 0.25, 0.25, 0], ["C", "8f", 0.0841, 0.2525, 0.5]], "relaxed_in": "r²SCAN", "starting_structure": "a calculated one from the Open Quantum Materials Database"}, "ground_state": {"method": "r²SCAN", "program": "dft", "energy_above_hull_meV_per_atom": 0, "magnetic_order": "none"}, "notes_on_the_results": {"notes": ["By Löwdin's projections, Ga1's p orbital along the axis of Vzz holds 1.02 electrons, and the two across it 0.69 each on average; Ga2's p orbital along the axis of Vzz holds 1.02 electrons, and the two across it 0.70 each on average. These counts move charge from anions to cations, so they compare only between sites with like neighbours, and to about 0.03 electron. In our tests such counts followed large changes of a gradient, but not always those of about 10%.", "At Ta, V1, V2, C1 and C2, a coarser mesh of k-points may change the gradient by up to a quarter, or by 0.04 × 10²¹ V/m² where it is small."]}, "run_times": {"this_property": ["r²SCAN single point with electric field gradients, 2 runs (24 atoms): 37 s (297 k-points) and 48 s (676 k-points) on 16 vCPUs.", "r²SCAN single point (24 atoms, 297 k-points): 69 s on 16 vCPUs (Intel Xeon).", "Together these used 41 vCPU-minutes."]}}